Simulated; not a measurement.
{"material": "amorphous Si₀.₉Y₀.₁O₁.₉₅ on monolayer WS₂", "family": "amorphous insulators on monolayer channels", "design": {"channel": "WS2", "host": "Si", "guest": "Y", "share": 0.1, "nitrogen": 0}, "what": "one cell of amorphous Si₀.₉Y₀.₁O₁.₉₅", "formula": "Y4O76Si35", "method": "Quenched from the melt with the learned potential PET-MAD, which also gave the vibrations, and relaxed with its cell in r²SCAN (our DFT code). The gap with vibrations is from one snapshot, so its difference from the gap at rest is noisy. A gap is at Γ. It passes over one filled level for every 20 anions, and up to as many empty ones that are spread over fewer than ten atoms. The optical permittivity is from r²SCAN in VASP.", "check_against_measurements": {"summary": "This method failed its check, against 20 barriers for holes by photoemission on MoS₂ and WS₂ of one or more layers. A change of insulator was 1.31 eV off (root mean square), where 0.5 was allowed and predicting no change gives 1.28. The values were 1.0 eV off, and the worst, one each of TiO₂ and ZnO, 2.5 eV. Three changes of channel on silica were 0.95 eV off, against 0.57. Six conduction edges by internal photoemission were from 0.4 eV too low to 1.4 eV too high. These figures are from before hydrogen was tethered to the anions in the melt. The channel's gap, which the barrier for electrons subtracts, is unchecked, as are the density, the permittivity and the bonds.", "properties": {}}, "caveats": ["By our own rule, a cell is partly crystallised if its cations' strongest Bragg peak is over half a perfect crystal's. Glassy ones have 0.15 to 0.4 of it, and some lie between.", "The hybrid's gaps of these glasses can miss those of real films by about 2 eV either way. Silica's is 9.9 eV against a measured 8.9 (Afanas'ev and Stesmans, 2000)."], "quench_ps": 13.8, "partly_crystallised": false, "density_g_cm3": 2.553, "optical_permittivity_zz": 2.306, "gap_ev": {"r2scan": 5.034, "hse06": 6.127, "dielectric_dependent_pbe0": 8.718, "dielectric_dependent_pbe0_with_vibrations": 8.356}, "cations": {"Si": {"anions_around": 4.0, "median_bond_angstrom": 1.618}, "Y": {"anions_around": 6.0, "median_bond_angstrom": 2.286}}, "largest_force_left_ev_angstrom": 0.04, "structure_from_learned_potential": {"lattice_angstrom": [[11.833, 0.0, 0.0], [0.0, 11.833, 0.0], [0.0, 0.0, 11.833]], "sites_fractional": [["Y", 0.3184, 0.6043, 0.7024], ["Si", 0.9468, 0.9356, 0.1873], ["Si", 0.8757, 0.2869, 0.9638], ["Si", 0.7464, 0.2463, 0.4838], ["Si", 0.7028, 0.0812, 0.9077], ["O", 0.3382, 0.3324, 0.5351], ["O", 0.8676, 0.0023, 0.5479], ["O", 0.3761, 0.0779, 0.9335], ["Si", 0.7338, 0.8202, 0.9213], ["O", 0.2446, 0.8962, 0.99], ["O", 0.7069, 0.6054, 0.2135], ["O", 0.0947, 0.2985, 0.7773], ["Si", 0.2469, 0.4344, 0.4943], ["O", 0.0776, 0.9297, 0.5542], ["O", 0.4448, 0.2735, 0.0169], ["O", 0.3118, 0.4029, 0.1433], ["O", 0.6481, 0.0893, 0.2003], ["O", 0.5582, 0.6255, 0.0459], ["O", 0.9023, 0.653, 0.3031], ["Si", 0.1146, 0.7522, 0.7558], ["O", 0.4072, 0.8901, 0.8349], ["Si", 0.7264, 0.5669, 0.5685], ["Si", 0.8003, 0.5621, 0.3057], ["Si", 0.7709, 0.1072, 0.2627], ["O", 0.2063, 0.6919, 0.8309], ["O", 0.2241, 0.4703, 0.7749], ["Y", 0.0468, 0.5012, 0.868], ["O", 0.059, 0.5984, 0.004], ["O", 0.7999, 0.1749, 0.9256], ["Si", 0.3237, 0.3579, 0.2722], ["O", 0.2267, 0.8391, 0.419], ["Si", 0.8714, 0.7073, 0.7299], ["Si", 0.998, 0.0363, 0.5812], ["O", 0.6714, 0.4601, 0.6331], ["O", 0.6042, 0.5136, 0.8493], ["O", 0.1243, 0.4116, 0.5442], ["O", 0.6653, 0.8884, 0.5688], ["Si", 0.6433, 0.6938, 0.1315], ["O", 0.7118, 0.1841, 0.6012], ["Y", 0.1081, 0.7692, 0.0338], ["O", 0.3722, 0.801, 0.2641], ["Si", 0.597, 0.4281, 0.7422], ["O", 0.7565, 0.9555, 0.927], ["Si", 0.4928, 0.7948, 0.8001], ["Si", 0.2196, 0.3355, 0.8052], ["O", 0.8597, 0.8216, 0.6599], ["O", 0.828, 0.6019, 0.6548], ["O", 0.6392, 0.3261, 0.4405], ["O", 0.3192, 0.2626, 0.7477], ["Si", 0.7784, 0.3393, 0.1871], ["Si", 0.2475, 0.8554, 0.2824], ["O", 0.9509, 0.8538, 0.0819], ["O", 0.5142, 0.783, 0.437], ["O", 0.6438, 0.333, 0.2192], ["O", 0.4522, 0.3878, 0.3129], ["O", 0.0339, 0.7302, 0.4649], ["Si", 0.8025, 0.8838, 0.5521], ["O", 0.2419, 0.3378, 0.9431], ["O", 0.426, 0.094, 0.1477], ["O", 0.0529, 0.0495, 0.9379], ["O", 0.7195, 0.769, 0.0467], ["O", 0.1776, 0.7571, 0.631], ["O", 0.3008, 0.5517, 0.5358], ["O", 0.8342, 0.2163, 0.2115], ["O", 0.8273, 0.9891, 0.2316], ["O", 0.2934, 0.2221, 0.2706], ["O", 0.5813, 0.7797, 0.217], ["O", 0.0599, 0.8631, 0.8142], ["Si", 0.4036, 0.3037, 0.6494], ["Si", 0.4645, 0.1395, 0.0116], ["Si", 0.3075, 0.964, 0.8949], ["O", 0.9067, 0.377, 0.8689], ["O", 0.0065, 0.0559, 0.7195], ["O", 0.5928, 0.1048, 0.9894], ["O", 0.4821, 0.7866, 0.6619], ["O", 0.9901, 0.2359, 0.0291], ["O", 0.4975, 0.2043, 0.6412], ["Si", 0.5099, 0.5719, 0.9313], ["Si", 0.1314, 0.8141, 0.511], ["Si", 0.5265, 0.0801, 0.2554], ["Y", 0.0059, 0.3003, 0.6083], ["O", 0.6457, 0.0844, 0.7819], ["O", 0.464, 0.4235, 0.6985], ["O", 0.0032, 0.6662, 0.7494], ["O", 0.1651, 0.7908, 0.2021], ["O", 0.1976, 0.1424, 0.089], ["O", 0.6176, 0.8098, 0.8473], ["O", 0.7518, 0.1394, 0.3939], ["O", 0.4107, 0.4841, 0.9595], ["O", 0.2406, 0.4216, 0.3564], ["O", 0.2207, 0.01, 0.796], ["O", 0.8366, 0.4381, 0.2622], ["Si", 0.9368, 0.7644, 0.374], ["Si", 0.2777, 0.1108, 0.1946], ["Si", 0.5748, 0.7854, 0.5579], ["Si", 0.0852, 0.0007, 0.816], ["O", 0.5093, 0.1848, 0.3369], ["O", 0.0213, 0.0493, 0.1611], ["O", 0.9843, 0.8703, 0.3041], ["O", 0.037, 0.1485, 0.5227], ["O", 0.8541, 0.3205, 0.5084], ["O", 0.452, 0.6678, 0.8452], ["O", 0.7979, 0.358, 0.0546], ["Si", 0.5634, 0.3117, 0.3288], ["Si", 0.3506, 0.3747, 0.0166], ["O", 0.7564, 0.5521, 0.4366], ["O", 0.635, 0.6665, 0.5784], ["Si", 0.0626, 0.1219, 0.0533], ["O", 0.8211, 0.7368, 0.854], ["Si", 0.6215, 0.1907, 0.6998], ["Si", 0.495, 0.8286, 0.3097], ["O", 0.8232, 0.8052, 0.4418], ["O", 0.2572, 0.9951, 0.2598], ["O", 0.6332, 0.3027, 0.7806], ["O", 0.5065, 0.9646, 0.3194]]}, "structure_after_r2scan": {"lattice_angstrom": [[12.155, -0.023, -0.185], [-0.023, 11.737, -0.014], [-0.185, -0.014, 11.649]], "sites_fractional": [["Y", 0.3088, 0.6072, 0.7109], ["Si", 0.9471, 0.9346, 0.1822], ["Si", 0.8754, 0.2866, 0.966], ["Si", 0.7458, 0.2391, 0.4831], ["Si", 0.6991, 0.0835, 0.9111], ["O", 0.3398, 0.3334, 0.5301], ["O", 0.8704, 0.0038, 0.5461], ["O", 0.3773, 0.0768, 0.9298], ["Si", 0.732, 0.8224, 0.9315], ["O", 0.2474, 0.8982, 0.9934], ["O", 0.6966, 0.6061, 0.2238], ["O", 0.0958, 0.2925, 0.7718], ["Si", 0.2513, 0.4371, 0.4899], ["O", 0.0713, 0.9231, 0.5523], ["O", 0.444, 0.2758, 0.012], ["O", 0.322, 0.4108, 0.1384], ["O", 0.6452, 0.0762, 0.1995], ["O", 0.5566, 0.6247, 0.0447], ["O", 0.8964, 0.6483, 0.3016], ["Si", 0.1097, 0.7514, 0.7605], ["O", 0.4018, 0.8837, 0.8357], ["Si", 0.7247, 0.5682, 0.5763], ["Si", 0.7943, 0.5608, 0.3112], ["Si", 0.7679, 0.1006, 0.2579], ["O", 0.2002, 0.6931, 0.8402], ["O", 0.215, 0.4708, 0.7716], ["Y", 0.0473, 0.4958, 0.8756], ["O", 0.0611, 0.5978, 0.0098], ["O", 0.7964, 0.1762, 0.9282], ["Si", 0.3345, 0.3659, 0.2695], ["O", 0.226, 0.8413, 0.4256], ["Si", 0.8695, 0.7097, 0.7393], ["Si", 0.9998, 0.0349, 0.5752], ["O", 0.6665, 0.46, 0.6336], ["O", 0.6047, 0.5107, 0.8518], ["O", 0.1305, 0.4081, 0.5295], ["O", 0.6747, 0.8913, 0.5626], ["Si", 0.638, 0.6938, 0.1354], ["O", 0.6975, 0.1773, 0.5949], ["Y", 0.11, 0.7703, 0.0341], ["O", 0.3678, 0.7998, 0.2706], ["Si", 0.5955, 0.4251, 0.7422], ["O", 0.7522, 0.9588, 0.9392], ["Si", 0.4958, 0.7999, 0.8], ["Si", 0.2168, 0.3349, 0.8003], ["O", 0.8618, 0.8231, 0.6646], ["O", 0.8243, 0.6005, 0.6675], ["O", 0.6507, 0.3281, 0.4316], ["O", 0.3156, 0.2655, 0.7438], ["Si", 0.7719, 0.3386, 0.1835], ["Si", 0.249, 0.8592, 0.288], ["O", 0.9534, 0.8541, 0.0737], ["O", 0.5204, 0.7797, 0.4362], ["O", 0.6394, 0.3316, 0.2065], ["O", 0.4611, 0.3926, 0.3124], ["O", 0.0377, 0.7228, 0.4587], ["Si", 0.8078, 0.8839, 0.5517], ["O", 0.2427, 0.3388, 0.9405], ["O", 0.4272, 0.0952, 0.1458], ["O", 0.058, 0.0543, 0.9371], ["O", 0.7196, 0.7667, 0.057], ["O", 0.171, 0.7526, 0.6353], ["O", 0.2996, 0.5545, 0.5415], ["O", 0.8235, 0.2135, 0.2065], ["O", 0.8293, 0.9879, 0.2199], ["O", 0.3048, 0.2288, 0.2694], ["O", 0.57, 0.7815, 0.2121], ["O", 0.06, 0.8655, 0.8163], ["Si", 0.4021, 0.3022, 0.6484], ["Si", 0.4647, 0.1409, 0.0091], ["Si", 0.3076, 0.9615, 0.8947], ["O", 0.9106, 0.3742, 0.8701], ["O", 0.0126, 0.0588, 0.7145], ["O", 0.5904, 0.1109, 0.9881], ["O", 0.4946, 0.8043, 0.6606], ["O", 0.9876, 0.2355, 0.0345], ["O", 0.4909, 0.1995, 0.6436], ["Si", 0.5107, 0.5715, 0.9263], ["Si", 0.1297, 0.81, 0.5105], ["Si", 0.5278, 0.0777, 0.2548], ["Y", 0.0147, 0.2977, 0.5959], ["O", 0.6436, 0.0798, 0.7816], ["O", 0.4649, 0.4199, 0.6996], ["O", 0.9988, 0.6677, 0.7583], ["O", 0.1631, 0.7992, 0.2058], ["O", 0.1959, 0.1453, 0.0936], ["O", 0.6142, 0.8136, 0.8599], ["O", 0.7525, 0.1321, 0.3913], ["O", 0.4091, 0.4864, 0.9473], ["O", 0.2539, 0.4337, 0.3494], ["O", 0.22, 0.0077, 0.7944], ["O", 0.8254, 0.4349, 0.268], ["Si", 0.9368, 0.76, 0.372], ["Si", 0.2823, 0.1147, 0.1964], ["Si", 0.5826, 0.7904, 0.5586], ["Si", 0.0886, 0.0034, 0.8151], ["O", 0.5171, 0.1863, 0.3341], ["O", 0.0239, 0.0478, 0.1635], ["O", 0.9796, 0.867, 0.3013], ["O", 0.0404, 0.1434, 0.5104], ["O", 0.8533, 0.3078, 0.5176], ["O", 0.4567, 0.6679, 0.8357], ["O", 0.7998, 0.3626, 0.0526], ["Si", 0.5688, 0.3139, 0.3221], ["Si", 0.3532, 0.3778, 0.0104], ["O", 0.7584, 0.554, 0.4449], ["O", 0.6383, 0.6703, 0.5865], ["Si", 0.0635, 0.1234, 0.0569], ["O", 0.8159, 0.7417, 0.8606], ["Si", 0.6159, 0.1861, 0.6975], ["Si", 0.4911, 0.8275, 0.3098], ["O", 0.8302, 0.8015, 0.4435], ["O", 0.2651, 0.9997, 0.2658], ["O", 0.6334, 0.2989, 0.7792], ["O", 0.5023, 0.9646, 0.3219]]}, "run_times": ["r²SCAN and HSE06 on the channel in our DFT code, 2 runs (3 to 12 atoms): 22 to 28 s each on 16 vCPUs (AMD EPYC, Intel Xeon).", "melt, quench and vibrations of the glass with PET-MAD, 6 runs (115 atoms): 2,351 to 2,452 s each on 4 vCPUs (AMD EPYC).", "r²SCAN relaxation of the glass in our DFT code, 6 runs (115 atoms): 103 to 440 s each on 16 vCPUs (AMD EPYC).", "levels of the glass in our DFT code, once with HSE06 and twice with dielectric-dependent PBE0, 6 runs (115 atoms): 226 to 365 s each on 16 vCPUs (AMD EPYC).", "melt and quench of the film with PET-MAD, 16 runs (136 atoms): 874 to 1,687 s each on 4 vCPUs (AMD EPYC, Intel Xeon).", "relaxation of the sheet on the film with PET-MAD and D3, 16 runs (172 atoms): 528 to 1,140 s each on 4 vCPUs (AMD EPYC).", "r²SCAN+rVV10 relaxation of the stack in our DFT code, 16 runs (172 atoms): 67 to 149 s each on 16 vCPUs (AMD EPYC, Intel Xeon)."]}